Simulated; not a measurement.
{"formula": "CuMn2(AsO4)2", "space_group": "P-1", "property": "orbital make-up of the electronic states", "method": {"name": "r²SCAN+U (U = 3 eV on Cu and 1.7 eV on Mn), with Löwdin's projections of the states", "program": "our DFT code", "known_error": "In our tests on eleven compounds of Cr to Ni, VASP's U, which acts on other orbitals than our DFT code's, gave the d states 1 to 9 points more of the valence edge, in one made the lowest empty state another band's, and moved the d states' centre up by up to 0.4 eV and the anion's p down by up to 0.6 in the five where those were compared, while another choice of orbitals often changes a share by 10 to 60% of itself."}, "notes": ["Our DFT code projects the states on free atoms' orbitals, made orthogonal by Löwdin's method, and our own script averages over energy, so counts and shares are approximate.", "A shell's centre is the mean energy of the middle 80% of its filled states, over all its element's atoms, and its marks are the means around their 10% and 90% points. Its count includes its share of the bonds, so a formally empty shell has one too.", "What a shell has below the lowest energy that is counted, as in the 2s bands of N, O and F, is left out, so its count can be short.", "Energies are from the valence-band top, and states are counted down to −12 eV, or −17 for As 4s. A shell may have gaps between its marks, so its centre is a mean and needn't be a level. Weight in a distant band can pull a mark far out, and the centre too.", "The U lowers the filled states of the shell that it acts on and raises the empty ones, so these figures depend on its size.", "The shares of the highest filled and the lowest empty state are means over any states that are degenerate with them. Those within 0.3 eV can differ, since a flatter band nearby can outweigh that state.", "The rest of the states lies in shells that aren't named, such as most elements' outer s, or in no orbital, as between the atoms. Most metals' empty p shells aren't projected on, so their neighbours' counts and shares take in part of that weight.", "The remaining notes are on the crystal's structure and ground state.", "In our tests on ten oxides and oxychlorides of divalent Cu, the gap in r²SCAN with a U missed measured ones by 0.4 eV on average, and was from 1.0 too narrow to 0.4 too wide.", "r²SCAN+U can choose the wrong magnetic order, or give one to a crystal that really has none.", "Where Cu is beyond divalent, the gap and the moments can be false: r²SCAN with a U gave both to LaCuO₃, whose films are paramagnetic metals (Wang et al., arXiv:2504.07369, 2025)."], "caution": "The crystal's structure or ground state is in some doubt; see the notes after the results.", "structure": {"cell": {"a": 5.065, "b": 5.497, "c": 6.805, "alpha": 69.7, "beta": 86.51, "gamma": 69.07}, "sites": [["Cu", "1a", 0, 0, 0], ["Mn", "2i", 0.2721, 0.2431, 0.3106], ["As", "2i", 0.3706, 0.3483, 0.7782], ["O", "2i", 0.1569, 0.6762, 0.6589], ["O", "2i", 0.2331, 0.2071, 0.0075], ["O", "2i", 0.3067, 0.6474, 0.1643], ["O", "2i", 0.3997, 0.1522, 0.6283]], "relaxed_in": "r²SCAN+U (U = 3 eV on Cu and 1.7 eV on Mn)", "starting_structure": "a calculated one from the Open Quantum Materials Database"}, "values": {"filled_shells": {"Cu 3d": {"electrons_per_atom": 9.2, "centre_eV": -4.21, "lower_mark_eV": -6.4, "upper_mark_eV": -2.5}, "Mn 3d": {"electrons_per_atom": 5.1, "centre_eV": -2.24, "lower_mark_eV": -4.8, "upper_mark_eV": -0.5}, "As 4s": {"electrons_per_atom": 0.5, "centre_eV": -9.77, "lower_mark_eV": -10.0, "upper_mark_eV": -7.8}, "As 4p": {"electrons_per_atom": 1.2, "centre_eV": -6.03, "lower_mark_eV": -7.1, "upper_mark_eV": -3.3}, "O 2p": {"electrons_per_atom": 5.1, "centre_eV": -3.86, "lower_mark_eV": -7.2, "upper_mark_eV": -1.6}}, "shares_within_0.3_eV_of_the_valence_band_top_percent": {"Mn 3d": 55, "O 2p": 38, "Cu 3d": 1, "As 4p": 1, "the rest": 5}, "shares_within_0.3_eV_of_the_conduction_band_bottom_percent": {"Cu 3d": 63, "O 2p": 27, "Mn 3d": 2, "As 4p": 1, "As 4s": 1, "the rest": 5}, "shares_of_the_highest_filled_state_percent": {"Mn 3d": 54, "O 2p": 41, "the rest": 4}, "shares_of_the_lowest_empty_state_percent": {"Cu 3d": 64, "O 2p": 26, "Mn 3d": 2, "As 4p": 2, "As 4s": 1, "the rest": 6}}, "ground_state": {"method": "r²SCAN+U", "program": "our DFT code", "energy_above_hull_meV_per_atom": 0, "magnetic_order": "antiferromagnetic"}, "notes_on_the_results": {"notes": ["The remaining notes are on the crystal's structure and ground state.", "The electrons with a U may settle in several states, and this is the lowest that a search found in this cell."]}, "run_times": {"this_property": ["Our DFT code, r²SCAN+U single point with density of states (26 atoms, 90 k-points, 660-point k-mesh for the density of states, spin-polarised): 3.9 min on 16 vCPUs (AMD EPYC)."]}}